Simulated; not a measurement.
{"formula": "NaAt", "space_group": "Fm-3m", "property": "refractive index and optical absorption", "method": {"name": "r²SCAN with spin–orbit coupling, by independent particles, with the shift that would give HSE06's gap without the coupling, and without excitons, local fields or phonons", "program": "dft", "known_error": "In our tests it missed 15 measured gaps of compounds of Tl, Pb or Bi by 0.4 eV on average, mostly too low, and eight refractive indices were 4% too high."}, "notes": ["Each transition is smeared by 0.1 eV, which limits how well an onset is placed.", "The onsets rest on HSE06's gap, which is too narrow in such halides, and leave out excitons, which lower a real edge and so take back part of that error. In our tests on five, that gap lay from 1.5 eV under the measured edge of absorption to 0.3 above it.", "The remaining notes are on the crystal's structure and ground state.", "Nearly all the compounds of At from which the hull is built are copies of like elements' compounds, so a missing competing phase is likelier than usual.", "Spin–orbit coupling, left out unless a result names it, is strong in At. In our r²SCAN tests it raised four astatides' formation energies by 0.2 eV per At atom, lowered KAtF₄'s by as much, and narrowed the astatides' gaps by up to 0.9 eV.", "The gap in r²SCAN+rVV10 is typically 20 to 30% too narrow, by our tests.", "With spin–orbit coupling a gap in r²SCAN+rVV10 is usually too narrow, so it needn't be nearer the real one than the gap without."], "caution": "Some of these results are doubtful; see the notes after them.", "structure": {"cell": {"a": 6.586}, "sites": [["Na", "4a", 0, 0, 0], ["At", "4b", 0.5, 0.5, 0.5]], "relaxed_in": "r²SCAN+rVV10", "starting_structure": "a guess, made by putting other elements into another crystal's structure, with its cell estimated from like compounds, by learned potentials and a fit to DFT's volumes"}, "values": {"refractive_index_at_long_wavelengths": 2.02, "electronic_permittivity": 4.1, "refractive_index_at_589_nm": 2.15, "abbe_number": null, "onset_of_direct_absorption_at_1_per_μm_eV": 2.54, "onset_above_band_gap_eV": 0.03, "onset_of_direct_absorption_at_10_per_μm_eV": 3.94, "direct_absorption_at_589_nm_per_μm": 0, "efficiency_of_an_ideal_solar_cell_0.5_μm_thick_by_direct_absorption_percent": 11.2}, "ground_state": {"method": "r²SCAN+rVV10", "program": "dft", "energy_above_hull_meV_per_atom": 0, "magnetic_order": "none"}, "notes_on_the_results": {"notes": ["Every transition is moved up by 0.16 eV, which without the coupling would make the least direct gap 3.41 eV, as in HSE06. The coupling narrows r²SCAN's least direct gap by 0.90 eV, to 2.36 eV, which the shift makes 2.52 eV. It narrows r²SCAN's band gap by 0.90 eV, and the same change turns the 3.41 eV in HSE06 into 2.52 eV.", "Up to 10 eV, the mean ε₂, smoothed by 0.1 eV, has peaks of 7.3 at 6.1 eV, 6.2 at 6.9 eV and 5.0 at 8.0 eV.", "The index rises by 0.1600 from 656 to 486 nm, for an Abbe number of 7.2, which doesn't count, since the crystal absorbs at or near those wavelengths.", "Sunlight (AM1.5G) offers 6.0 mA/cm² above the band gap of 2.52 eV, of which a film 500 nm thick on a mirror, with no reflection at its front, absorbs 5.5. With only the radiative loss of a perfect absorber with that gap, a film's efficiency would be 11.2%.", "Without the coupling, by the same functional and shift, absorption would reach 1 per μm at 3.42 eV, which is 0.01 eV above its band gap of 3.41 eV; the index at 589 nm would be 2.06; the Abbe number would be 16.6; a film's efficiency would be 1.5%."]}, "run_times": {"this_property": ["r²SCAN single point, 2 runs (2 atoms): 2 s (5×5×5 k-mesh) and 4 s (8×8×8 k-mesh) on 4 vCPUs (Intel Xeon).", "r²SCAN single point with band energies, 2 runs (2 atoms, 5×5×5 k-mesh): 3 s (bands at 47 k-points) and 3 s (bands at 2 k-points) on 4 vCPUs (Intel Xeon).", "HSE06 single point (2 atoms, 4×4×4 k-mesh): 3 s on 16 vCPUs (Intel Xeon).", "r²SCAN+SOC single point with band energies (2 atoms, 5×5×5 k-mesh, with a search for the band edges over many further k-points): 10 s on 4 vCPUs (Intel Xeon).", "r²SCAN+SOC single point with independent-particle optics (2 atoms, 6×6×6 k-mesh, 36×36×36 k-mesh for the optics, 26 empty bands): 4.4 min on 16 vCPUs (Intel Xeon).", "r²SCAN single point with independent-particle optics, 2 runs (2 atoms, 6×6×6 k-mesh, 13 empty bands): 5 s (k·p interpolation between the k-points) and 2.2 min (36×36×36 k-mesh for the optics) on 4 vCPUs (Intel Xeon).", "Together these used 81 vCPU-minutes."]}}